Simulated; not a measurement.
{"formula": "NbMn4Al", "space_group": "F-43m", "property": "magnetic ordering temperature, exchange couplings and magnons", "method": {"name": "r²SCAN linear response, with a classical Monte Carlo", "program": "The DFT code and UppASD 6.0.2"}, "notes": ["The spins are turned slightly, with all the electrons free to relax, and the energy is mapped on E = −Σ J e·e over pairs of unit vectors, so a positive J favours parallel spins.", "The model leaves out anisotropy, which can hold a collinear order against a small gain.", "The Curie–Weiss temperature is much rougher than an ordering temperature, and can have the wrong sign where couplings compete.", "A coupling's neighbours are the number of such pairs that an atom of its first site has, on average.", "The remaining notes are on the crystal's structure and ground state.", "r²SCAN can give a metal moments that are too large, or that the real one lacks, and can choose the wrong order."], "caution": "Some of these results are doubtful; see the notes after them.", "values": {"neel_temperature_K": null, "mean_field_temperature_K": null, "curie_weiss_temperature_K": -901, "model_keeps_the_order": false, "magnon_bandwidth_meV": null, "mean_spins_with_what_they_induce_μB": {"Mn": 1.96}, "chief_couplings": [{"pair": "Mn–Mn", "distance_Å": 2.4, "neighbours": 3, "spins": "67% opposed", "J_meV": -80.6}, {"pair": "Mn–Mn", "distance_Å": 2.45, "neighbours": 1, "spins": "parallel", "J_meV": -49.2}, {"pair": "Mn–Mn", "distance_Å": 2.45, "neighbours": 2, "spins": "parallel", "J_meV": 2.9}, {"pair": "Mn–Mn", "distance_Å": 4.2, "neighbours": 4, "spins": "opposed", "J_meV": -7.5}, {"pair": "Mn–Mn", "distance_Å": 4.2, "neighbours": 4, "spins": "opposed", "J_meV": 4.4}, {"pair": "Mn–Mn", "distance_Å": 4.2, "neighbours": 4, "spins": "parallel", "J_meV": -0.6}, {"pair": "Mn–Mn", "distance_Å": 4.85, "neighbours": 2, "spins": "parallel", "J_meV": 13.5}, {"pair": "Mn–Mn", "distance_Å": 4.85, "neighbours": 6, "spins": "67% opposed", "J_meV": -7.4}, {"pair": "Mn–Mn", "distance_Å": 4.85, "neighbours": 4, "spins": "opposed", "J_meV": -2.5}, {"pair": "Mn–Mn", "distance_Å": 5.41, "neighbours": 2, "spins": "parallel", "J_meV": 9.6}, {"pair": "Mn–Mn", "distance_Å": 5.41, "neighbours": 4, "spins": "parallel", "J_meV": 5.6}, {"pair": "Mn–Mn", "distance_Å": 5.43, "neighbours": 2, "spins": "parallel", "J_meV": 8.5}, {"pair": "Mn–Mn", "distance_Å": 5.43, "neighbours": 4, "spins": "opposed", "J_meV": 1.8}]}, "structure": {"cell": {"a": 6.858}, "sites": [["Nb", "4a", 0, 0, 0], ["Mn", "16e", 0.6236, 0.6236, 0.6236], ["Al", "4c", 0.25, 0.25, 0.25]], "relaxed_in": "r²SCAN", "starting_structure": "a calculated one from the Alexandria database"}, "ground_state": {"method": "r²SCAN", "program": "dft", "energy_above_hull_meV_per_atom": 86, "magnetic_order": "antiferromagnetic"}, "notes_on_the_results": {"notes": ["In this calculation it is a metal.", "All of one atom's couplings add up to: Mn +111 meV. In such a sum each counts as positive where it favours this order. The model fades them out between 12 and 24 Å, and each sum is of the faded ones, though the chief couplings are given whole. Couplings that aren't listed change these sums markedly. Pairs that the crystal's symmetry relates have different couplings in this order, which no Heisenberg model on a rigid lattice would give. One cause may be that the order strains the cell, so that the pairs' lengths differ from those listed by up to 0.09 Å. The couplings are therefore averaged, and then add up to: Mn +64.7 meV. In the model, parallel spins lie 149 meV per spin above this order, with the structure held.", "Cooled in UppASD, the model ends in a spiral or canted state, 37 meV per spin below this order. That gain is 53.6% of the cooled state's energy. In that state the Mn–Mn pairs at 2.40 Å that are opposed in this order have a mean cosine of −0.01, and the Mn–Mn pairs at 2.40 Å that are parallel in this order have a mean cosine of −0.97. That is for the averaged couplings. With those that were calculated, a small turn lowers this order's energy markedly, so a canted state or another order may lie lower.", "In a classical Monte Carlo (UppASD) the cooled state orders at 141 K, against 545 K in mean field. Since that state isn't the collinear order that was calculated, neither of its temperatures is given as a value. Couplings from small turns may not hold so far from the calculated order, so they suggest only that turning some spins would lower it.", "The response is on a k-mesh of 500 points, with a smearing of 0.1 eV.", "A metal's distant couplings converge slowly. In our test on 142 metals of up to 16 atoms, by the force theorem, a k-mesh 1.5 times as fine, with the couplings faded out by 36 Å, changed the mean-field temperature by a median 1%. It changed those stiffnesses and magnon speeds that we would give as values by a median 3%, and one in ten by over 14%, and it reversed the order's stability against small turns in 9 of the metals.", "The remaining notes are on the crystal's structure and ground state.", "In its magnetic order, a distortion strains the crystal by up to 0.6% and shifts atoms by up to 0.04 Å, which is averaged out in the structure that is given."]}, "run_times": {"this_property": ["r²SCAN single point (12 atoms, 96 k-points, spin-polarised, light settings): 24 s on 4 vCPUs (Intel Xeon).", "r²SCAN single point with exchange couplings (12 atoms, 500 k-points, spin-polarised): 36 min on 16 vCPUs (Intel Xeon).", "UppASD, classical Heisenberg Monte Carlo temperature scan with the model's ground state (8 spins and 11,472 couplings per cell, supercells of some thousands of spins): 25 min on 4 vCPUs (AMD EPYC).", "Together these used 11 vCPU-hours."]}}